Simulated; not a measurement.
{"material": "amorphous In₄₆Ga₃₇Sn₁₇ oxide", "nominal_atomic_percent": {"Ga": 14.31, "In": 17.79, "O": 61.32, "Sn": 6.58}, "how_its_cells_were_made": "The learned potential PET-MAD-S 1.6 cooled 6 melts of about 100 atoms (starting temperature 3100 to 3400 K) at 68 to 75 K/ps, with its pressure corrected to DFT's, to 45% of their starting temperature, and then to 300 K in a few ps. VASP, in r²SCAN+rVV10 without spin, then relaxed each glass's atoms and volume at 0 K. Springs kept the hot anions from pairing. So fast a quench leaves more disorder than a real glass has, and the composition may really crystallise or unmix.", "cell": "Number 1 of 6. One cell's values scatter about the glass's.", "atoms_in_the_cell": {"Ga": 14, "In": 18, "O": 62, "Sn": 7}, "structure": {"method": "A learned potential's quench, last relaxed in r²SCAN+rVV10 by our DFT code.", "cubic_cell_side_angstrom": 10.808, "positions_angstrom": {"Ga": [[7.82, 8.7, 6.34], [1.68, 4.35, 0.71], [3.92, 6.76, 8.64], [8.24, 5.02, 0.93], [4.65, 4.1, 7.77], [7.06, 6.16, 8.88], [10.7, 2.12, 8.79], [9.25, 7.98, 0.25], [7.6, 2.71, 9.24], [4.74, 3.67, 4.74], [7.12, 1.47, 1.33], [9.14, 0.25, 10.8], [10.17, 2.91, 0.87], [1.81, 2.41, 3.5]], "In": [[2.39, 9.57, 2.88], [4.19, 1.59, 1.94], [8.5, 7.55, 3.39], [9.44, 6.1, 6.4], [0.28, 9.23, 8.48], [3.86, 9.95, 9.78], [3.94, 9.09, 5.71], [8.35, 1.19, 6.16], [1.51, 0.66, 0.2], [9.67, 10.78, 3.09], [10.64, 5.55, 9.31], [8.21, 3.56, 3.78], [0.11, 5.38, 3.37], [3.71, 5.71, 2.63], [5.37, 1.17, 6.9], [5.87, 6.4, 5.69], [1.89, 0.82, 6.97], [1.88, 7.44, 0.38]], "O": [[0.36, 5.2, 7.29], [3.47, 4.19, 1.11], [4.24, 9.75, 3.73], [7.93, 10.31, 7.34], [7.8, 6.89, 5.36], [6.45, 0.74, 5.19], [3.18, 5.27, 7.76], [10.5, 0.38, 9.49], [1.64, 5.97, 2.04], [1.36, 7.74, 7.07], [5.78, 5.56, 1.65], [0.54, 9.88, 3.87], [8.77, 5.7, 8.37], [3.63, 0.21, 6.21], [4.15, 7.36, 6.83], [1.03, 2.79, 10.66], [3.59, 0.79, 0.14], [1.75, 5.59, 10.15], [1.59, 4.84, 4.98], [5.75, 9.11, 10.6], [5.91, 0.59, 2.47], [7.19, 4.35, 10.19], [6.98, 7.91, 8.09], [0.34, 10.31, 6.64], [1.73, 9.42, 0.94], [6.45, 4.22, 4.6], [10.07, 4.89, 0.48], [10.38, 7.06, 4.52], [5.77, 2.74, 1.2], [10.44, 1.02, 1.25], [8.7, 9.4, 10.02], [6.04, 5.31, 7.47], [8.33, 9.54, 4.41], [9.01, 1.66, 4.22], [6.03, 8.71, 5.48], [4.15, 5.59, 4.71], [4.84, 3.2, 9.29], [8.39, 3.03, 1.66], [9.62, 8.22, 6.81], [5.27, 6.25, 9.87], [2.32, 7.97, 4.7], [2.23, 0.94, 2.47], [8.2, 10.77, 1.62], [3.84, 7.53, 1.58], [3.61, 3.02, 3.48], [7.76, 6.81, 0.16], [9.37, 2.85, 9.8], [9.82, 2.32, 7.11], [5.29, 10.5, 8.36], [6.6, 8.24, 2.65], [1.24, 2.01, 5.15], [2.03, 10.53, 8.88], [9.74, 4.37, 5.04], [9.75, 8.32, 1.92], [0.68, 3.49, 2.42], [3.08, 8.04, 9.54], [7.44, 1.05, 10.21], [8.7, 5.48, 2.73], [4.33, 2.97, 6.37], [1.43, 2.63, 7.85], [7.04, 2.3, 7.56], [10.75, 7.68, 9.95]], "Sn": [[0.4, 8.66, 5.46], [5.79, 7.5, 0.95], [0.42, 3.5, 6.2], [6.97, 9.71, 9.04], [2.41, 6.28, 6.12], [6.3, 9.99, 3.82], [5.22, 4.28, 0.09]]}}, "density": {"method": "The volume that VASP's r²SCAN+rVV10 gave after the learned potential's quench.", "known_error": "It was 4% from the measured density (root mean square) in 45 oxide glasses and dense films.", "g_per_cm3": 6.4}, "thermal_conductivity": {"method": "Calculated by the harmonic theory of Allen and Feldman, in r²SCAN+rVV10 without spin, by our plane-wave PAW DFT code. That relaxed the cell's atoms again at its volume, to 0.003 eV/Å, and found its force constants by perturbation theory, at 500 eV and Γ. They were interpolated to 4×4×4 wavevectors, with the long-ranged forces of the Born charges. A mode's diffusivity sums its couplings to the others by the heat flux, and we gave that sum's delta function a Gaussian's standard deviation of 1.1 meV, which is four spacings of the lower half of the modes. The modes have Bose–Einstein statistics, and the structure is frozen at every temperature. Anharmonicity, the long free paths of sound waves, any electrons' heat and a film's interfaces are left out.", "known_error": "It usually reads low, and it failed its check on films. For about 55 bulk oxide glasses at room temperature, it gave a median 0.8 of the measured value, and 0.65 to 1.1 for eight in ten. About a quarter of those were measured as diffusivities, which we multiplied by our own heat capacities. For 19 oxide and nitride films the median was 0.8 too, but that range was 0.5 to 1.6, and it predicted the changes between one laboratory's films no better than assuming none. In–Zn and In–Ga–Zn oxides read 0.45 to 0.75, and no oxide of Hf or Zr could be checked. Other temperatures are nearly unchecked, and the cold values can be much lower still, as Si₃N₄'s was at 100 K.", "at_300_k_w_per_m_k": 0.776, "along_x_y_and_z_at_300_k_w_per_m_k": [0.784, 0.718, 0.827], "by_temperature_w_per_m_k": {"100 K": 0.423, "150 K": 0.562, "200 K": 0.66, "250 K": 0.729, "300 K": 0.776, "400 K": 0.835, "500 K": 0.867, "600 K": 0.886}}, "dielectric_response": {"method": "Perturbation theory in r²SCAN+rVV10 by our DFT code, on a shifted 2×2×2 mesh, with the ions' part from the harmonic modes at Γ. One soft mode can dominate that part in a cell.", "known_error": "These weren't themselves checked against measurements. In 356 oxide cells both constants were a median 2% above those of a method in VASP, whose static constant erred by about 25% against measured oxides. That one was 1.6 to 1.8 times too high for five of nine films with much La or Zr, and only 0.4 to 0.6 of the four highest measured constants, those of Nb₂O₅, SrTa₂O₆, LaLuO₃ and a bismuth borate.", "electronic_dielectric_constant": 4.18, "static_dielectric_constant": 16.0, "mean_born_charges_e": {"Ga": 3.02, "In": 3.28, "O": -2.09, "Sn": 4.04}}, "run_times": ["r²SCAN+rVV10 relaxation, perturbation theory with a field and Allen–Feldman sums in our DFT code (101 atoms): 640 s on 16 vCPUs (AMD EPYC)."]}